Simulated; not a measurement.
{"formula": "IrCuAl2", "space_group": "Cmme", "property": "dilute substitutional solute", "of": {"solute": "Nb"}, "method": {"name": "r²SCAN supercell, relaxed in a fixed cell and corrected for its strain", "program": "dft", "known_error": "In pure non-magnetic metals, plain r²SCAN missed 22 measured heats of solution by 0.13 eV on average and up to 0.5, 32 changes of volume by 0.6 Å³ and up to 3.8, with transition metals' the worst, and 18 bindings with a vacancy by 0.07 eV and up to 0.2, and all three heats at saturation were 0.3 to 0.7 eV too high; no compound was checked."}, "notes": ["One atom of Nb took the place of one of Ir or Al or Cu in a supercell of 64 atoms that repeats every 10.1 Å, and the atoms were relaxed in the fixed cell. Each of four unlike sites was calculated.", "An element's sites are numbered in the order in which the structure lists them.", "The values leave out spin–orbit coupling."], "caution": "Some of these results are doubtful; see the notes after them.", "values": {"heat_of_solution_from_its_element_eV": null, "heat_of_solution_at_saturation_eV": null, "change_of_volume_Å3_per_solute_atom": null}, "structure": {"cell": {"a": 5.071, "b": 8.055, "c": 5.204}, "sites": [["Ir", "4g", 0, 0.25, 0.3195], ["Cu", "4a", 0.25, 0, 0], ["Al", "4b", 0.25, 0, 0.5], ["Al", "4g", 0, 0.25, 0.8279]], "relaxed_in": "r²SCAN", "starting_structure": "a calculated one from the Materials Project"}, "ground_state": {"method": "r²SCAN", "program": "dft", "energy_above_hull_meV_per_atom": 0, "magnetic_order": "none"}, "notes_on_the_results": {"notes": ["With the Nb on Ir, a check fails. It seems to shift the Fermi level of so small a supercell, which can make its energy far too high. So the numbers below are only as calculated, and none counts as a value.", "Its heat of solution on Ir is 0.91 eV, counted from bcc Nb (space group Im-3m). That is for the growth of the host that favours the solute most, with a chemical potential, counted from the element at 0 K, of −2.08 eV for Ir, in equilibrium with solid Cu₉Al₄ from the Materials Project and solid Ir₂Al₅ (structure by analogy). The heat would be 1.33 eV on Al2, 2.25 eV on Al1 and 2.77 eV on Cu, in the growth that favours each. So those differences needn't be site preferences. The Nb prefers the site of Ir to that of Al2 by 0.94 eV where the host is grown poorest in Ir, the site of Al2 to that of Ir by 0.40 eV where it is poorest in Al, and the site of Ir to that of Al2 by 0.58 eV where it is poorest in Cu. At saturation the heat on Al2 is 1.63 eV, with chemical potentials, counted from the elements at 0 K, of −0.29 eV for Nb and −0.81 eV for Al, in equilibrium with solid Cu₅Al from Alexandria, solid NbCuAl from our own calculations and solid NbIr₅Al₄ from Alexandria. That heat depends on how stable solid Cu₅Al, solid NbCuAl and solid NbIr₅Al₄ really are, for which only a predicted structure was used. The higher the heat at saturation, the less dissolves.", "With the Nb on Ir, relaxing moves the nearest atoms: 8 Al by between 0.09 Å inwards and 0.19 Å outwards; 4 Cu by under 0.01 Å. The Nb ends 0.19 Å off the site, and as nearest neighbours has 8 Al at 2.57 to 2.74 Å and 4 Cu at 2.80 Å. By the cell's stress and the host's bulk modulus, each atom of Nb would swell the crystal by 7.3 Å³, or 55% of a mean atom's volume. For the fixed cell's strain, 0.02 eV has been taken off its energy there. The Nb has next to no moment.", "On Al2 the Nb would change the volume by +7.4 Å³, has next to no moment, and has 4 Ir at 2.59 to 2.70 Å, 4 Cu at 2.63 Å and 4 Al at 2.91 Å. On Al1 it would change the volume by +8.5 Å³, has next to no moment, and has 6 Al at 2.56 to 2.92 Å, 2 Cu at 2.63 Å and 4 Ir at 2.68 Å. On Cu it would change the volume by +10.4 Å³, has a moment of 1.06 μB, and has 2 Cu at 2.64 Å, 6 Al at 2.67 Å and 4 Ir at 2.92 Å.", "No site between the atoms was calculated. Each cell was relaxed again after the Nb had been pushed 0.3 Å off its place, so that no symmetry could hold it. That gained no more than 0.02 eV. A lower form may still have been missed. Zero-point motion and the entropy of vibrations are left out."]}, "run_times": {"this_property": ["Choice of a supercell: 2 s on 16 vCPUs (Intel Xeon).", "r²SCAN single point (8 atoms, 1,440 k-points): 19 s on 4 vCPUs (Intel Xeon Platinum 8488C).", "r²SCAN single point, 10 runs: from 9 s (8 atoms, 1,440 k-points) to 4.1 min (64 atoms, 180 k-points, spin-polarised) on 16 vCPUs (AMD EPYC), summing to 15 min.", "r²SCAN relaxation in a fixed cell, 13 runs (64 atoms, 3×3×3 k-mesh): from 25 s (4 steps) to 4.1 min (spin-polarised, 6 steps) on 16 vCPUs (AMD EPYC), summing to 17 min.", "Together these used 8.6 vCPU-hours.", "Its runs, timed or not, include those on the perfect crystal, but not any shared ones behind its elements' energies and its competing phases."]}}